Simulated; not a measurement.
{"formula": "PtSn", "space_group": "P6_3/mmc", "property": "Raman spectrum", "method": {"name": "harmonic modes at Γ, from force constants by perturbation theory in r²SCAN", "program": "The DFT code, with our own scripts for the modes and their symmetries", "known_error": "In our tests on 8 metals, half of 23 measured Raman lines were met within 2.1%, but three were 13 to 15% off."}, "notes": ["The lines' areas aren't calculated.", "The k-points can move a metal's low modes far: in our tests a denser mesh raised one by half in one metal, and made a large imaginary one real in another.", "The values leave out spin–orbit coupling."], "caution": "Some of these results are doubtful; see the notes after them.", "values": {"lines_allowed_by_symmetry": 1, "strongest_line_cm-1": 140, "strongest_line_percent_of_area": null, "strongest_line_efficiency_1e-9_per_cm_per_sr": null, "total_efficiency_1e-9_per_cm_per_sr": null, "lines": [{"frequency_cm-1": 140, "symmetry": "E2g", "kinetic_energy_and_motion": "Sn 100%"}], "optical_modes_by_where_symmetry_allows_them": {"Raman": "E2g", "infrared": "A2u + E1u", "neither Raman nor infrared": "B1g + B2u + E2u"}}, "structure": {"cell": {"a": 4.138, "c": 5.475}, "sites": [["Pt", "2a", 0, 0, 0], ["Sn", "2c", "1/3", "2/3", 0.25]], "relaxed_in": "r²SCAN", "starting_structure": "a measured one from the Crystallography Open Database"}, "ground_state": {"method": "r²SCAN", "program": "dft", "energy_above_hull_meV_per_atom": 0, "magnetic_order": "none"}, "notes_on_the_results": {"notes": ["In r²SCAN the crystal has no gap, so any laser would be in resonance.", "A separate calculation of its harmonic spectrum, by frozen waves, found no imaginary mode at its own wavevectors."]}, "run_times": {"this_property": ["r²SCAN DFPT Γ-point phonons with their ground state (4 atoms, 3,072 k-points): 4.5 min on 16 vCPUs (Intel Xeon)."]}}